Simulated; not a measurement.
{"formula": "YMg14Bi", "space_group": "Amm2", "property": "Bader charges", "method": {"name": "r²SCAN, with Bader's analysis of the density", "program": "our DFT code", "known_error": "In our tests on over 100 crystals, our DFT code's and VASP's mean charges of an element differed by 0.01 e in the median, and by about 0.3 e at most, in perchlorates, where our DFT code's match a calculation with all the electrons."}, "notes": ["A Bader charge is not an oxidation state: in a salt it's usually smaller, and in an alloy it also counts how the atoms share the space.", "Our own script averages the atoms' charges, and gives any maximum of the density on a bond between two like atoms of a non-metal or metalloid to those atoms.", "Electrons between the atoms, as in an electride, count as an atom's unless the density has a maximum there.", "The values leave out spin–orbit coupling."], "caution": "Some of these results are doubtful; see the notes after them.", "structure": {"cell": {"a": 10.533, "b": 6.338, "c": 11.341}, "sites": [["Y", "2a", 0, 0, 0], ["Mg", "2b", 0.5, 0, 0.0028], ["Mg", "2b", 0.5, 0, 0.5044], ["Mg", "4c", 0.2494, 0, 0.6677], ["Mg", "4c", 0.2559, 0, 0.1661], ["Mg", "4d", 0, 0.246, 0.2502], ["Mg", "4e", 0.5, 0.2486, 0.7513], ["Mg", "8f", 0.2617, 0.248, 0.914], ["Bi", "2a", 0, 0, 0.4954]], "relaxed_in": "r²SCAN", "starting_structure": "a calculated one from the Alexandria database"}, "values": {"mean_charges_e": {"Y": null, "Mg": null, "Bi": -2.34}, "mean_basin_volumes_Å3": {"Y": 22.4, "Mg": 20.7, "Bi": 49.5}, "electrons_outside_the_atoms_per_formula_unit": null}, "ground_state": {"method": "r²SCAN", "program": "our DFT code", "energy_above_hull_meV_per_atom": 89, "magnetic_order": "none"}, "notes_on_the_results": {"notes": ["The density has maxima away from the nuclei, whose 1.79 electrons per formula unit belong to no atom.", "Some are so faint that a small change of the density could remove them. Y has +0.96 e with them and about +0.66 without and Mg has +0.23 e with them and about +0.12 without, so these charges are not settled.", "The basins leave out 5% of the cell, where the density is under 0.001 electrons per bohr³ or belongs to no atom.", "The remaining notes are on the crystal's structure and ground state.", "Learned potentials relaxed some other structures of this formula and put them higher, and DFT didn't calculate them, so one may still be lower."]}, "run_times": {"this_property": ["Our DFT code, r²SCAN single point with Bader charges (16 atoms, 648 k-points): 29 s on 16 vCPUs (AMD EPYC)."]}}